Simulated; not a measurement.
{"formula": "Li2Cu2TiS4", "space_group": "I-42m", "property": "effective masses", "method": {"name": "r²SCAN without spin–orbit coupling or phonons, as the bare bands' conductivity masses, averaged over each edge's carriers at 300 K", "program": "The DFT code and BoltzTraP2 26.3.1", "known_error": "In our tests against HSE06 with spin–orbit coupling, r²SCAN's mean masses were 8% off for the electrons of 12 semiconductors and 13% off for the holes of nine, which were mostly too light."}, "notes": ["A carrier's mass is the harmonic mean over directions.", "The distance to the next band is the least at one k-point, among the states within 0.1 eV of the edge.", "Values are capped at 50 mₑ. A heavier mass is only rough, and the interpolation's noise can make it far too light.", "Coordinates of k are in the reciprocal axes of the conventional cell.", "The remaining notes are on the crystal's structure and ground state.", "r²SCAN puts Cu's and Ag's filled d levels too high, so such a compound's gap is typically 0.6 to 1.1 eV too narrow, and can close."], "values": {"electron_mass_mₑ": 2.6, "electron_masses_by_direction_mₑ": {"in the ab plane": 1.9, "along c": 9.1}, "electron_density_of_states_mass_mₑ": 2.7, "effective_density_of_conduction_states_at_300_K_per_cm3": 1.1e+20, "conduction_bottom_at": "zone-boundary point k = (0, 0, 1)", "distance_to_the_next_conduction_band_eV": 0.09, "hole_mass_mₑ": 1.1, "hole_masses_by_direction_mₑ": {"in the ab plane": 0.72, "along c": "over 50"}, "hole_density_of_states_mass_mₑ": 3.0, "effective_density_of_valence_states_at_300_K_per_cm3": 1.3e+20, "valence_top_at": "zone-boundary point k = (0.5, 0.5, 0)", "distance_to_the_next_valence_band_eV": 0.22}, "structure": {"cell": {"a": 5.501, "c": 11.268}, "sites": [["Li", "4e", 0, 0, 0.2677], ["Cu", "4c", 0, 0.5, 0], ["Ti", "2a", 0, 0, 0], ["S", "8i", 0.2379, 0.2379, 0.1153]], "relaxed_in": "r²SCAN", "starting_structure": "a calculated one, made by putting other elements into a structure from the Materials Project or the Crystallography Open Database and relaxing it with the learned potential PET-OMat"}, "ground_state": {"method": "r²SCAN", "program": "dft", "energy_above_hull_meV_per_atom": 3, "magnetic_order": "none"}, "notes_on_the_results": {"notes": ["Holes, whose edge lies at the zone-boundary point k = (0.5, 0.5, 0): 0.72 mₑ in the ab plane and 520 along c, with a harmonic mean of 1.08. Their density-of-states mass, with all bands and valleys, is 3.00 mₑ. At the edge's own wavevector, the next band lies 0.28 eV lower. Among the states within 0.1 eV of the edge, that vertical distance falls to about 0.22 eV."]}, "run_times": {"this_property": ["r²SCAN single point with band energies (9 atoms, 75 k-points, bands at 46 k-points): 12 s on 4 vCPUs (AMD EPYC).", "r²SCAN single point with band energies, 4 runs (9 atoms, 75 k-points): from 7 s (bands at 179 k-points) to 24 s (bands at 320 k-points) on 16 vCPUs, summing to 56 s.", "BoltzTraP2, band interpolation and Boltzmann transport (9 atoms, 8 bands, 370 irreducible k-points): 8 s on 4 vCPUs (Intel Xeon).", "Together these used 16 vCPU-minutes."]}}